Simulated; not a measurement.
{"formula": "CsKTlSb", "space_group": "Amm2", "property": "refractive index and optical absorption", "method": {"name": "r²SCAN with spin–orbit coupling, by independent particles, with the shift that would give HSE06's gap without the coupling, and without excitons, local fields or phonons", "program": "dft", "known_error": "In our tests it missed 15 measured gaps of compounds of Tl, Pb or Bi by 0.4 eV on average, mostly too low, and eight refractive indices were 4% too high."}, "notes": ["Each transition is smeared by 0.1 eV, which limits how well an onset is placed.", "The remaining notes are on the crystal's structure and ground state.", "With spin–orbit coupling a gap in r²SCAN+rVV10 is usually too narrow, so it needn't be nearer the real one than the gap without."], "caution": "Some of these results are doubtful; see the notes after them.", "structure": {"cell": {"a": 4.621, "b": 5.501, "c": 13.815}, "sites": [["Cs", "2a", 0, 0, 0], ["K", "2b", 0.5, 0, 0.2903], ["Tl", "2b", 0.5, 0, 0.5866], ["Sb", "2a", 0, 0, 0.7215]], "relaxed_in": "r²SCAN+rVV10", "starting_structure": "a calculated one from the Alexandria database"}, "values": {"refractive_index_at_long_wavelengths": 3.11, "electronic_permittivity": 9.65, "refractive_index_at_589_nm": 2.98, "refractive_index_at_589_nm_by_polarisation": {"along a": 3.42, "along b": 2.42, "along c": 3.16}, "birefringence_at_long_wavelengths": 1.338, "birefringence_at_589_nm": 0.996, "abbe_number": null, "onset_of_direct_absorption_at_1_per_μm_eV": 0.62, "onset_above_band_gap_eV": 0.08, "onset_of_direct_absorption_at_10_per_μm_eV": 1.31, "direct_absorption_at_589_nm_per_μm": 23, "efficiency_of_an_ideal_solar_cell_0.5_μm_thick_by_direct_absorption_percent": 15.3}, "ground_state": {"method": "r²SCAN+rVV10", "program": "dft", "energy_above_hull_meV_per_atom": 53, "magnetic_order": "none"}, "notes_on_the_results": {"notes": ["Every transition is moved up by 0.21 eV, which without the coupling would make the least direct gap 0.69 eV, as in HSE06. The coupling narrows r²SCAN's least direct gap by 0.11 eV, to 0.37 eV, which the shift makes 0.58 eV. It narrows r²SCAN's band gap by 0.11 eV, and the same change turns the 0.65 eV in HSE06 into 0.54 eV.", "Some polarisation reaches 1 per μm at 0.58 eV, and at 0.72 eV all of them do, a spread of 0.14 eV. By axis, it is first reached at 0.72 eV along a, 0.68 eV along b and 0.58 eV along c.", "Up to 8 eV, the mean ε₂, smoothed by 0.1 eV, has peaks of 8.4 at 1.5 eV, 8.3 at 2.8 eV, 7.4 at 3.7 eV and 3.8 at 7.0 eV.", "Light of 589 nm lies above the direct gap, so the index there is the real part of a complex one, which we haven't tested and which can change fast with the wavelength. The mean index doesn't rise from 656 nm to 486, where it is 2.88 and 2.85, so it has no Abbe number.", "Sunlight (AM1.5G) offers 65.6 mA/cm² above the band gap of 0.54 eV, of which a film 500 nm thick on a mirror, with no reflection at its front, absorbs 61.3. With only the radiative loss of a perfect absorber with that gap, a film's efficiency would be 15.3%.", "Without the coupling, by the same functional and shift, absorption would reach 1 per μm at 0.69 eV, which is 0.04 eV above its band gap of 0.65 eV; the spread between polarisations would be 0.27 eV; at 589 nm the absorption would be 20 per μm and the index 3.12; a film's efficiency would be 20.8%.", "The coupling could be strong enough here to have inverted the bands, which this crystal's symmetry wouldn't show. If it has, this isn't an ordinary insulator's spectrum.", "The remaining notes are on the crystal's structure and ground state.", "In r²SCAN+rVV10, a gap as narrow as this crystal's is often half the real one, or less."]}, "run_times": {"this_property": ["r²SCAN single point, 2 runs (4 atoms): 8 s (48 k-points) and 11 s (216 k-points) on 4 vCPUs (Intel Xeon).", "r²SCAN single point with band energies, 3 runs (4 atoms, 144 k-points): from 11 s (bands at 33 k-points) to 16 s (bands at 139 k-points) on 4 vCPUs (Intel Xeon), summing to 41 s.", "HSE06 single point with band energies (4 atoms, 90 k-points, bands at 6 k-points): 8 s on 16 vCPUs (AMD EPYC).", "r²SCAN+SOC single point with band energies (4 atoms, 90 k-points, with a search for the band edges over many further k-points): 24 s on 16 vCPUs (Intel Xeon).", "r²SCAN+SOC ground state and band symmetries (4 atoms, 6×6×6 k-mesh): 27 s on 16 vCPUs (Intel Xeon).", "r²SCAN+SOC single point with independent-particle optics (4 atoms, 288 k-points, 7,776-point k-mesh for the optics, 106 bands): 8.3 min on 16 vCPUs (Intel Xeon).", "r²SCAN single point with independent-particle optics (4 atoms, 288 k-points, 7,776-point k-mesh for the optics, 53 bands): 30 s on 16 vCPUs (AMD EPYC).", "r²SCAN single point with independent-particle optics (4 atoms, 200 k-points, 100-point k-mesh for the optics, 53 bands, k·p interpolation between the k-points): 31 s on 4 vCPUs (Intel Xeon).", "Together these used 2.7 vCPU-hours."]}}